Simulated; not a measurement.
{"formula": "LiTaO3", "space_group": "P-1", "property": "Bader charges", "method": {"name": "r²SCAN, with Bader's analysis of the density", "program": "our DFT code", "known_error": "In our tests on over 100 crystals, our DFT code's and VASP's mean charges of an element differed by 0.01 e in the median, and by about 0.3 e at most, in perchlorates, where our DFT code's match a calculation with all the electrons."}, "notes": ["A Bader charge is not an oxidation state: in a salt it's usually smaller, and in an alloy it also counts how the atoms share the space.", "Our own script averages the atoms' charges, and gives any maximum of the density on a bond between two like atoms of a non-metal or metalloid to those atoms.", "The values leave out spin–orbit coupling.", "The remaining notes are on the crystal's structure and ground state.", "In a wide-gap oxide of Ti, V, Nb, Ta, Mo or W, the gap in r²SCAN is typically 0 to 15% below the measured edge of absorption, by our tests."], "structure": {"cell": {"a": 5.082, "b": 5.159, "c": 5.316, "alpha": 77.25, "beta": 64.97, "gamma": 79.41}, "sites": [["Li", "2i", 0.2043, 0.4563, 0.1637], ["Ta", "2i", 0.3287, 0.0209, 0.8138], ["O", "2i", 0.0268, 0.7714, 0.9433], ["O", "2i", 0.3308, 0.1974, 0.4553], ["O", "2i", 0.4552, 0.7588, 0.1064]], "relaxed_in": "r²SCAN", "starting_structure": "a calculated one from the Alexandria database"}, "values": {"mean_charges_e": {"Li": 0.91, "Ta": 2.99, "O": -1.3}, "mean_basin_volumes_Å3": {"Li": 3.3, "Ta": 9.3, "O": 16.2}}, "ground_state": {"method": "r²SCAN", "program": "our DFT code", "energy_above_hull_meV_per_atom": 63, "magnetic_order": "none"}, "notes_on_the_results": {"notes": ["The remaining notes are on the crystal's structure and ground state.", "The crystal lies 63 meV per atom above another structure of this formula, a measured one (COD 2101846) in space group R3c."]}, "run_times": {"this_property": ["Our DFT code, r²SCAN single point with Bader charges (10 atoms, 336 k-points): 7 s on 16 vCPUs (AMD EPYC)."]}}